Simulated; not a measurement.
{"formula": "Ba3Mn2ZrO9", "space_group": "P6_3/mmc", "property": "dielectric response", "method": {"name": "r²SCAN+U (U = 1.7 eV on Mn) finite displacements for the vibrations and the Born charges, by forces and Berry phases, and HSE06 perturbation theory for the electronic permittivity, at 0 K, in its magnetic order", "program": "dft", "known_error": "In our tests of this method on magnetic insulators in which HSE06 gave a value, most of them with a U, the electronic permittivity was typically 5% from the measured one (12 crystals, whose mean errors reached 10%), and the static one typically 7% (15, many measured at room temperature, whose mean errors reached 21%)."}, "notes": ["Perturbation theory here doesn't take r²SCAN with spin, so the electronic permittivity is HSE06's, on the same structure.", "The indices and the reflectance, at normal incidence, hold well below the gap and above the vibrations, and the polarisability is by Clausius and Mossotti's relation. A single permittivity is a mean over directions, and the single index and the reflectance follow from the mean electronic permittivity. The principal indices are listed lowest first, and the birefringence is their spread.", "Tensors have x along a and y in the plane of a and b, and a Born tensor is that of the atom at its site's listed position, with a row for each direction of the field. An element's sites are numbered in the structure's order.", "The listed frequencies are harmonic, at Γ and transverse, with each degenerate set given once. Stability away from Γ wasn't calculated.", "The remaining notes are on the crystal's structure and ground state.", "In our tests on oxides, the gap in r²SCAN with a U missed measured ones by 0.5 eV on average, and was about as often too wide as too narrow.", "r²SCAN+U can choose the wrong magnetic order, or give one to a crystal that really has none."], "structure": {"cell": {"a": 5.741, "c": 14.043}, "sites": [["Ba", "2b", 0, 0, 0.25], ["Ba", "4f", "1/3", "2/3", 0.0951], ["Mn", "4f", "1/3", "2/3", 0.6591], ["Zr", "2a", 0, 0, 0], ["O", "6h", 0.5219, 0.0438, 0.25], ["O", "12k", 0.1728, 0.3456, 0.5849]], "relaxed_in": "r²SCAN+U (U = 1.7 eV on Mn)", "starting_structure": "a guess, made by putting other elements into another crystal's structure, and relaxing or resizing it with learned potentials"}, "values": {"static_permittivity": 22.2, "electronic_permittivity": 4.97, "ionic_permittivity": 17.3, "refractive_index": 2.23, "principal_refractive_indices": [2.179, 2.179, 2.326], "birefringence": 0.147, "reflectance_below_the_gap": 0.145, "electronic_polarisability_Å3_per_formula_unit": 27.2, "static_permittivity_tensor": [[19.6, 0, 0], [0, 19.6, 0], [0, 0, 27.5]], "electronic_permittivity_tensor": [[4.75, 0, 0], [0, 4.75, 0], [0, 0, 5.41]], "born_charges_e": [{"site": "Ba1", "mean": 2.68, "tensor": [[2.81, 0, 0], [0, 2.81, 0], [0, 0, 2.43]]}, {"site": "Ba2", "mean": 2.93, "tensor": [[3.01, 0, 0], [0, 3.01, 0], [0, 0, 2.78]]}, {"site": "Mn", "mean": 4.08, "tensor": [[3.47, 0, 0], [0, 3.47, 0], [0, 0, 5.3]]}, {"site": "Zr", "mean": 6.9, "tensor": [[6.78, 0, 0], [0, 6.78, 0], [0, 0, 7.15]]}, {"site": "O1", "mean": -2.16, "tensor": [[-1.35, 0, 0], [0, -2.52, 0], [0, 0, -2.61]]}, {"site": "O2", "mean": -2.85, "tensor": [[-1.72, 0, 0], [0, -3.86, -1.46], [0, -1.76, -2.98]]}], "infrared_active_frequencies_cm-1": [92, 110, 136, 147, 235, 263, 269, 327, 350, 442, 469, 519, 542, 646], "permittivity_that_each_adds": [0.8, 0.02, 1.82, 4.05, 0.3, 2.25, 2.96, 0.49, 1.52, 0.2, 0.86, 1.81, 0.09, 0.11], "other_optical_frequencies_cm-1": [68, 78, 86, 92, 97, 105, 121, 128, 147, 150, 150, 173, 196, 197, 198, 198, 213, 254, 255, 272, 289, 312, 326, 346, 356, 377, 377, 388, 409, 432, 433, 439, 441, 455, 524, 529, 547, 555, 603, 620, 621, 732, 774, 781], "highest_polar_longitudinal_frequency_cm-1": 736}, "ground_state": {"method": "r²SCAN+U", "program": "dft", "energy_above_hull_meV_per_atom": 1, "magnetic_order": "antiferromagnetic"}, "notes_on_the_results": {"notes": ["Of the 17.3 that the ions add to the mean permittivity, 4.05 comes from the vibration at 147 cm⁻¹ (kinetic energy 48% Ba, 26% O, 15% Mn and 12% Zr), 2.96 from that at 269 cm⁻¹ (51% Zr and 46% O) and 2.25 from that at 263 cm⁻¹ (71% Zr and 23% O). The lowest vibration that adds 0.1 or more is at 92 cm⁻¹ (80% Ba and 10% Zr), and adds 0.80. The polar vibrations' mean frequency, weighted by what each adds and taken over inverse squares, is 188 cm⁻¹.", "The lowest optical vibration's kinetic energy is 61% Ba, 18% Zr and 15% O, and the highest one's 95% O.", "The structure's symmetry forbids piezoelectricity.", "For comparison, the crystal was relaxed again and calculated wholly in PBEsol, with a U of 3.9 eV on Mn. Its volume there is 1.7% smaller. Its gap on the k-mesh is then 2.32 eV. That gives a mean electronic permittivity of 5.85 and a static one of 23.5, with the lowest vibration at 64 cm⁻¹. That relaxation, and any run in PBEsol with phonons or Berry phases, count in this record's times, but not in its values."]}, "run_times": {"this_property": ["r²SCAN+U finite-difference Γ-point phonons with their ground state (30 atoms, 50 k-points, spin-polarised): 13 min on 16 vCPUs (Intel Xeon).", "r²SCAN+U single point with Berry-phase polarisation (30 atoms, 50 k-points, spin-polarised): 1.7 min on 4 vCPUs (Intel Xeon).", "r²SCAN+U single point with Berry-phase polarisation, 14 runs (30 atoms, 50 k-points, spin-polarised): 24 to 69 s each on 16 vCPUs, summing to 9.0 min.", "HSE06 single point (30 atoms, 18 k-points, spin-polarised): 80 s on 16 vCPUs (Intel Xeon).", "HSE06 DFPT permittivity and Born charges with their ground state (30 atoms, 18 k-points, further k-points of its own for the field's response, spin-polarised): 9.9 min on 32 vCPUs (Intel Xeon).", "PBEsol+U single point (30 atoms, 32 k-points, spin-polarised): 25 s on 4 vCPUs (AMD EPYC).", "PBEsol+U single point (30 atoms, 147 k-points, spin-polarised): 22 s on 16 vCPUs (AMD EPYC).", "PBEsol+U relaxation (30 atoms, 32 k-points, spin-polarised, 6 steps): 16 s on 16 vCPUs (AMD EPYC).", "PBEsol+U single point with band energies, 2 runs (30 atoms, 147 k-points, spin-polarised): 22 s (bands at 11 k-points) and 46 s (bands at 38 k-points) on 16 vCPUs (AMD EPYC).", "PBEsol+U DFPT Γ-point phonons, permittivity and Born charges with their ground state (30 atoms, 50 k-points, further k-points of its own for the field's response, spin-polarised): 8.0 min on 16 vCPUs (Intel Xeon).", "Together these used 14 vCPU-hours."]}}